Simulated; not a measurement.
{"formula": "Sn0.756Ca0.244Te", "space_group": "Fm-3m", "property": "random alloy", "of": {"alloy": "Sn1-xCaxTe", "x": 0.244}, "method": {"name": "r²SCAN+rVV10 on a special quasirandom cell of 90 atoms, at 0 K and without the entropy of mixing; the gap is HSE06's without spin–orbit coupling, self-consistent on one k-point, plus what a dense mesh adds in the end members, and with degenerate band edges averaged", "program": "The DFT code, and icet 4.0 for the arrangement", "known_error": "In our tests on seven alloys with a gap and no moments, whose interaction parameters were between 0 and 0.25 eV, those lay 0.03 eV from measured or fitted values on average, usually above."}, "notes": ["The distances are means over each shared site's 6 nearest atoms.", "The formation energy is relative to fcc Ca, grey Sn and trigonal Te."], "structure": {"cell": {"a": 6.354}, "sites": [[{"Sn": 0.756, "Ca": 0.244}, "4a", 0, 0, 0], ["Te", "4b", 0.5, 0.5, 0.5]], "relaxed_in": "r²SCAN+rVV10", "starting_structure": "one between the relaxed SnTe and CaTe, both begun in the structure of SnTe, which is a measured one from the Crystallography Open Database"}, "values": {"band_gap_eV": null, "end_members_gaps_in_this_structure_eV": {"SnTe": 0.17, "CaTe": 2.29}, "mixing_energy_meV_per_atom": 23.7, "interaction_parameter_eV_per_shared_site": 0.256, "formation_energy_eV_per_atom": -0.661, "density_g_per_cm3": 5.88, "volume_Å3_per_atom": 32.07, "volume_above_vegards_law_percent": 1.0, "mean_nearest_neighbour_distances_Å": {"Sn–Te": 3.18, "Ca–Te": 3.17}}, "ground_state": {"method": "r²SCAN+rVV10", "program": "dft", "energy_above_hull_meV_per_atom": 24}, "notes_on_the_results": {"notes": ["Its gap in HSE06 has no value. Taken as they stand, this cell's levels give 1.05 eV, but that is 0.4 eV above the line between the end members' gaps, and so small a cell probably lacks the clusters that would narrow it.", "The structure is the supercell's average, in SnTe's symmetry, and the atoms lie up to 0.05 Å from its sites. A learned potential took the relaxation's first steps, and DFT finished it."]}, "run_times": {"this_property": ["r²SCAN+rVV10 single point, 2 runs (2 atoms): 4 s (5×5×5 k-mesh, spin-polarised) and 4 s (9×9×9 k-mesh) on 4 vCPUs (AMD EPYC).", "r²SCAN+rVV10 relaxation (2 atoms, 7×7×7 k-mesh, 4 steps): 5 s on 4 vCPUs (AMD EPYC).", "r²SCAN+rVV10 single point with band energies, 3 runs (2 atoms, 7×7×7 k-mesh): from 4 s (bands at 11 k-points) to 7 s (bands at 377 k-points) on 4 vCPUs (AMD EPYC), summing to 16 s.", "r²SCAN+rVV10 single point with density of states (2 atoms, 13×13×13 k-mesh): 5 s on 4 vCPUs (AMD EPYC).", "r²SCAN+rVV10+SOC single point with density of states (2 atoms, 13×13×13 k-mesh): 10 s on 16 vCPUs (AMD EPYC).", "r²SCAN+rVV10+SOC single point with band energies (2 atoms, 13×13×13 k-mesh, bands at 9 k-points): 10 s on 4 vCPUs (AMD EPYC).", "r²SCAN+rVV10+SOC single point with band energies (2 atoms, 13×13×13 k-mesh, with a search for the band edges over many further k-points): 6 s on 16 vCPUs (AMD EPYC).", "The learned potential PET-MAD, first guess at the structure, which DFT may not use (2 atoms): 11 s on 4 vCPUs (AMD EPYC).", "r²SCAN+rVV10 single point, 5 runs (2 atoms): from 6 s (9×9×9 k-mesh) to 9 s (360 k-points) on 4 vCPUs (Intel Xeon), summing to 38 s.", "r²SCAN+rVV10 relaxation, 3 runs (2 atoms): from 5 s (5×5×5 k-mesh, 2 steps) to 8 s (4×4×4 k-mesh, 5 steps) on 4 vCPUs (Intel Xeon), summing to 19 s.", "r²SCAN+rVV10 relaxation (90 atoms, 2×2×2 k-mesh, 4 steps): 1.7 min on 16 vCPUs (AMD EPYC).", "r²SCAN+rVV10 single point with band energies, 6 runs (2 atoms): from 3 s (5×5×5 k-mesh, bands at 4 k-points) to 6 s (5×5×5 k-mesh, bands at 13 k-points) on 4 vCPUs (Intel Xeon), summing to 29 s.", "r²SCAN+rVV10 single point with band energies (90 atoms, 1 k-point, bands at 4 k-points): 52 s on 16 vCPUs (Intel Xeon).", "The learned potential PET-MAD, relaxations of the shaken end members, with the choice of their supercell (90 atoms): 39 s on 4 vCPUs (AMD EPYC).", "HSE06 single point with band energies, 4 runs (2 atoms, bands at 4 k-points): from 5 s (45 k-points) to 16 s (6×6×6 k-mesh) on 16 vCPUs, summing to 41 s.", "icet and the learned potential PET-MAD, search for a special quasirandom structure, and its relaxation to start DFT from (90 atoms): 29 s on 4 vCPUs (AMD EPYC).", "r²SCAN+rVV10+SOC single point with band energies, 2 runs (2 atoms, 45 k-points, bands at 4 k-points): 8 s each on 4 vCPUs (Intel Xeon).", "r²SCAN+rVV10+SOC single point with band energies (90 atoms, 1 k-point, bands at 1 k-point): 90 s on 16 vCPUs (AMD EPYC).", "HSE06 single point with unfolded bands (90 atoms, 1 k-point, bands at 1 k-point): 40 min on 32 vCPUs (Intel Xeon).", "Together these used 23 vCPU-hours.", "Of these, the runs added for a random alloy's supercell (methods run: r²SCAN+rVV10, a learned potential, HSE06, r²SCAN+rVV10+SOC) used 23 vCPU-hours.", "A calculation may also rest on runs that weren't added for it.", "Its runs, timed or not, include those on its pure end members."]}}